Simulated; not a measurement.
{"material": "amorphous Ge₃₀S₅₀Se₂₀", "nominal_atomic_percent": {"Ge": 30.0, "S": 50.0, "Se": 20.0}, "how_its_cells_were_made": "A learned potential (a NEP) cooled 6 melts of about 100 atoms (starting temperature 1200 K) at 0.7 K/ps, under 0.3 GPa, and another, PET-MAD, annealed them. VASP, in r²SCAN+rVV10 without spin, then relaxed each glass's atoms and volume at 0 K. The melts were cooled under a load, which was chosen to bring six trial glasses near their measured densities. So fast a quench leaves more disorder than a real glass has, and the composition may really crystallise or unmix.", "cell": "Number 6 of 6. One cell's values scatter about the glass's.", "atoms_in_the_cell": {"Ge": 30, "S": 50, "Se": 20}, "structure": {"method": "A learned potential's quench, last relaxed in r²SCAN+rVV10 by our DFT code.", "cubic_cell_side_angstrom": 14.102, "positions_angstrom": {"Ge": [[7.96, 12.72, 9.27], [10.78, 2.5, 4.05], [3.35, 1.48, 6.97], [2.49, 7.99, 4.52], [7.7, 6.29, 0.55], [1.65, 5.24, 2.71], [11.05, 0.12, 9.13], [0.42, 3.68, 8.23], [11.65, 6.55, 12.14], [0.14, 10.85, 5.03], [12.89, 12.43, 7.68], [9.32, 6.21, 6.19], [4.25, 7.92, 7.77], [13.38, 4.24, 0.24], [6.46, 2.1, 8.47], [9.94, 3.6, 13.14], [2.2, 11.64, 11.95], [4.78, 0.98, 1.18], [2.17, 8.94, 10.6], [3.41, 2.21, 3.52], [11.03, 13.84, 2.82], [7.95, 9.05, 7.88], [5.35, 8.05, 2.3], [0.45, 6.06, 9.96], [7.61, 9.7, 0.38], [8.35, 7.96, 11.7], [11.13, 3.27, 7.42], [6.86, 5.67, 8.66], [11.8, 10.51, 2.78], [4.44, 13.68, 9.66]], "S": [[2.43, 9.06, 8.38], [7.05, 6.36, 12.49], [3.45, 4.42, 3.8], [11.48, 8.54, 3.37], [2.05, 6.83, 11.33], [4.02, 6.91, 5.79], [5.8, 9.57, 7.75], [2.66, 1.58, 1.51], [7.54, 1.24, 13.69], [2.12, 1.32, 5.12], [8.4, 7.33, 9.44], [8.89, 8.05, 1.19], [8.58, 2.05, 12.18], [3.44, 11.97, 1.1], [0.69, 6.74, 4.12], [2.72, 13.64, 11.07], [10.66, 12.06, 4.04], [12.62, 9.63, 6.0], [7.12, 5.79, 6.49], [4.95, 13.04, 0.24], [12.97, 10.23, 7.99], [13.83, 3.98, 10.35], [13.15, 13.59, 9.59], [9.67, 2.46, 6.0], [5.48, 9.15, 0.39], [13.98, 11.17, 2.88], [12.45, 6.29, 0.1], [9.65, 13.3, 10.63], [10.93, 13.38, 7.09], [5.25, 1.59, 10.25], [0.99, 5.81, 7.81], [12.49, 1.09, 3.87], [13.19, 2.74, 6.72], [9.04, 10.88, 8.45], [3.97, 13.48, 7.49], [0.27, 12.83, 6.09], [6.24, 11.24, 3.08], [10.32, 4.94, 11.4], [10.43, 8.41, 12.27], [6.02, 5.93, 1.96], [11.35, 4.66, 3.67], [10.88, 5.51, 7.64], [3.14, 8.02, 2.38], [9.37, 8.46, 6.26], [11.18, 11.07, 0.67], [3.73, 10.02, 11.79], [2.13, 5.88, 0.58], [7.69, 3.78, 9.42], [5.76, 2.39, 13.84], [10.73, 2.32, 9.41]], "Se": [[2.14, 2.23, 8.84], [11.76, 13.21, 0.63], [9.24, 1.32, 2.71], [1.44, 4.22, 13.37], [5.23, 2.93, 6.62], [0.38, 10.43, 11.0], [5.59, 1.3, 3.4], [7.75, 10.18, 12.14], [5.99, 12.06, 10.39], [4.71, 6.22, 9.38], [8.87, 4.3, 1.01], [14.01, 3.66, 2.48], [6.32, 9.28, 4.1], [2.41, 10.19, 5.31], [12.72, 7.49, 10.24], [9.35, 5.55, 3.93], [1.55, 12.38, 0.01], [11.97, 2.46, 13.7], [8.13, 11.42, 1.92], [7.68, 0.25, 7.56]]}}, "density": {"method": "The volume that VASP's r²SCAN+rVV10 gave after the learned potential's quench.", "known_error": "It was about 4% under the measured density in 32 chalcogenide glasses and films.", "g_per_cm3": 3.17}, "thermal_conductivity": {"method": "Calculated by the harmonic theory of Allen and Feldman, in r²SCAN+rVV10 without spin, by our plane-wave PAW DFT code. That relaxed the cell's atoms again at its volume, to 0.003 eV/Å, and found its force constants by perturbation theory, at 300 eV and Γ. They were interpolated to 4×4×4 wavevectors, with the long-ranged forces of the Born charges. A mode's diffusivity sums its couplings to the others by the heat flux, and we gave that sum's delta function a Gaussian's standard deviation of 0.57 meV, which is four spacings of the lower half of the modes. The modes have Bose–Einstein statistics, and the structure is frozen at every temperature. Anharmonicity, the long free paths of sound waves, any electrons' heat and a film's interfaces are left out.", "known_error": "It usually reads low, and it failed its check on changes. For about 35 chalcogenide glasses and films at room temperature, it gave a median of about 0.75 of the measured value, and 0.6 to 1.15 for eight in ten. Most bulk selenides read about 0.7, as did Ge₂Sb₂Te₅, the best-measured film, while one laboratory's films and two Te-rich glasses mostly read high. It followed the changes among bulk Ge–Ga–Se glasses, but among like tellurides it did worse than assuming none. Other temperatures are unchecked, and many such glasses soften or crystallise below 600 K.", "at_300_k_w_per_m_k": 0.196, "along_x_y_and_z_at_300_k_w_per_m_k": [0.212, 0.209, 0.168], "by_temperature_w_per_m_k": {"100 K": 0.159, "150 K": 0.178, "200 K": 0.187, "250 K": 0.193, "300 K": 0.196, "400 K": 0.2, "500 K": 0.202, "600 K": 0.203}}, "dielectric_response": {"method": "Perturbation theory in r²SCAN+rVV10 by our DFT code, on one shifted k-point, with the ions' part from the harmonic modes at Γ. One soft mode can dominate that part in a cell.", "known_error": "These weren't checked against measurements, and defect levels in a quenched cell's gap can inflate them. In 99 chalcogenide cells the electronic constant was a median 6% above that of a method in VASP, and the static one 9%.", "electronic_dielectric_constant": 5.23, "static_dielectric_constant": 7.48, "mean_born_charges_e": {"Ge": 2.58, "S": -1.19, "Se": -0.89}}, "run_times": ["r²SCAN+rVV10 relaxation, perturbation theory with a field and Allen–Feldman sums in our DFT code (100 atoms): 457 s on 16 vCPUs (AMD EPYC)."]}